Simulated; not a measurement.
{"formula": "LiAc3Mn2O9", "space_group": "P-3m1", "property": "effective masses", "method": {"name": "r²SCAN+U without spin–orbit coupling or phonons, as the bare bands' conductivity masses, averaged over each edge's carriers at 300 K", "program": "The DFT code and BoltzTraP2 26.3.1"}, "notes": ["A carrier's mass is the harmonic mean over directions.", "The distance to the next band is the least at one k-point, among the states within 0.1 eV of the edge.", "Spin–orbit coupling on its heavy atoms can change the masses markedly.", "The moments are held in their order, which a real crystal may have lost at 300 K. Another order, even of nearly the same energy, can halve or double a heavy mass.", "These masses can depend strongly on the U, and with the same U two codes differed by a quarter in one of our tests. Real carriers in such a crystal may hop as small polarons, which are left out.", "The remaining notes are on the crystal's structure and ground state.", "In our tests on oxides, the gap in r²SCAN with a U missed measured ones by 0.5 eV on average, and was about as often too wide as too narrow.", "With spin–orbit coupling a gap in r²SCAN+U is usually too narrow, so it needn't be nearer the real one than the gap without.", "r²SCAN+U can choose the wrong magnetic order, or give one to a crystal that really has none."], "caution": "Some of these results are doubtful; see the notes after them.", "structure": {"cell": {"a": 5.519, "c": 6.782}, "sites": [["Li", "1a", 0, 0, 0], ["Mn", "2d", "1/3", "2/3", 0.3304], ["Ac", "1b", 0, 0, 0.5], ["Ac", "2d", "1/3", "2/3", 0.8411], ["O", "3f", 0.5, 0, 0.5], ["O", "6i", 0.1745, 0.8255, 0.1771]], "relaxed_in": "r²SCAN+U (U = 1.7 eV on Mn)", "starting_structure": "a calculated one from the Alexandria database"}, "values": {"electron_mass_mₑ": 1.5, "electron_masses_by_direction_mₑ": {"in the ab plane": 1.4, "along c": 2.0}, "electron_density_of_states_mass_mₑ": 2.3, "effective_density_of_conduction_states_at_300_K_per_cm3": 8.8e+19, "conduction_bottom_at": "K", "distance_to_the_next_conduction_band_of_its_spin_eV": 0.52, "hole_mass_mₑ": 3.1, "hole_masses_by_direction_mₑ": {"in the ab plane": 3.2, "along c": 3.1}, "hole_density_of_states_mass_mₑ": 4.8, "effective_density_of_valence_states_at_300_K_per_cm3": 2.7e+20, "valence_top_at": "Γ", "distance_to_the_next_valence_band_of_its_spin_eV": 0.0}, "ground_state": {"method": "r²SCAN+U", "program": "dft", "energy_above_hull_meV_per_atom": 0, "magnetic_order": "antiferromagnetic"}, "notes_on_the_results": {"notes": ["Two bands of one spin meet at the valence top, to within 5 meV."], "on_the_method": {"known_error": "We have no test on magnets or on bands as narrow as its holes', whose masses depend strongly on the functional and the U, and whose real carriers often hop as small polarons."}}, "run_times": {"this_property": ["r²SCAN+U single point with band energies, 6 runs (15 atoms, 288 k-points, spin-polarised): from 37 s (bands at 34 k-points) to 1.9 min (bands at 320 k-points) on 16 vCPUs (AMD EPYC), summing to 7.3 min.", "BoltzTraP2, band interpolation and Boltzmann transport (15 atoms, 18 bands, 501 irreducible k-points): 25 s on 4 vCPUs (Intel Xeon).", "Together these used 2.0 vCPU-hours."]}}